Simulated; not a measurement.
{"formula": "ScPt5Al2", "space_group": "I4/mmm", "property": "electric field gradients and quadrupole couplings", "method": {"name": "r²SCAN", "program": "dft", "known_error": "These runs use's own PAW data, which differ from the ground state's."}, "notes": ["The gradients are for atoms at rest. Vzz is the tensor's principal value of largest size. A coupling is the size of eQVzz/h, for the isotope's tabulated quadrupole moment Q (Stone, IAEA, INDC(NDS)-0833, 2021). A site's number counts its element's sites in the structure's order.", "Spin–orbit coupling is left out, which can move the gradients at and beside Pt. In our tests it moved some heavy elements' by next to nothing, and Bi's in Bi₂Se₃ by over half."], "caution": "Some of these results are doubtful; see the notes after them.", "values": {"sites": {"Sc": {"Vzz_1e21_V_per_m2": 0.16, "asymmetry": 0.0, "isotope": "45Sc", "quadrupole_coupling_size_MHz": 0.846, "highest_NQR_line_MHz": 0.181}, "Pt1": {"Vzz_1e21_V_per_m2": -15.6, "asymmetry": 0.0, "Vzz_axis": "along c"}, "Pt2": {"Vzz_1e21_V_per_m2": 9.55, "asymmetry": 0.82, "Vzz_axis": "along c"}, "Al": {"Vzz_1e21_V_per_m2": -0.66, "asymmetry": 0.0, "isotope": "27Al", "quadrupole_coupling_size_MHz": 2.33, "highest_NQR_line_MHz": 0.7}}}, "structure": {"cell": {"a": 4.025, "c": 14.864}, "sites": [["Sc", "2a", 0, 0, 0], ["Pt", "2b", 0, 0, 0.5], ["Pt", "8g", 0, 0.5, 0.1393], ["Al", "4e", 0, 0, 0.2522]], "relaxed_in": "r²SCAN", "starting_structure": "a calculated one, made by putting other elements into a structure from the Materials Project or the Crystallography Open Database and relaxing it with the learned potential PET-OMat"}, "ground_state": {"method": "r²SCAN", "program": "dft", "energy_above_hull_meV_per_atom": 0, "magnetic_order": "none"}, "notes_on_the_results": {"notes": ["By Löwdin's projections in the DFT code, Pt1's d orbitals hold 9.10 electrons, and dxy + dx²−y² − (dxz + dyz)/2 − dz² is +0.01, with z along the axis of Vzz; Pt2's d orbitals hold 9.05 electrons, and dxy + dx²−y² − (dxz + dyz)/2 − dz² is −0.04, with z along the axis of Vzz. These counts move charge from anions to cations, so they compare only between sites with like neighbours, and to about 0.03 electron. A positive imbalance makes Vzz more positive, but uneven p orbitals, which aren't counted, often outweigh it.", "The gradient at Pt1 and Pt2 is what is left of large parts that cancel.", "At Sc and Al, a coarser mesh of k-points may change the gradient by up to a quarter, or by 0.04 × 10²¹ V/m² where it is small.", "We haven't compared a gradient at Pt1 and Pt2 with measurement, so the known error doesn't cover it.", "Where the asymmetry is near 1, Vzz's sign and axis say little."]}, "run_times": {"this_property": ["r²SCAN single point with electric field gradients (8 atoms, 3,200 k-points): 92 s on 4 vCPUs (Intel Xeon).", "r²SCAN single point with electric field gradients on a coarser k-mesh as a check (8 atoms, 1,728 k-points): 65 s on 4 vCPUs (Intel Xeon).", "r²SCAN single point (8 atoms, 800 k-points): 21 s on 4 vCPUs (AMD EPYC).", "Together these used 12 vCPU-minutes."]}}